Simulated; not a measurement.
{"formula": "Sc8Co2Al", "space_group": "C2/m", "property": "relaxed structure and formation energy", "method": {"name": "r²SCAN", "program": "dft", "known_error": "On magnetic metals in our tests, it missed measured formation enthalpies by 0.08 eV per atom and volumes by 2% on average. Its competing phases and elements may have used any of our builds. Put on one zero, their energies agreed within 0.13 meV per atom in nine of ten, but about one magnetic run in fifty ended in another state."}, "notes": ["A learned potential took the relaxation's first steps, and DFT finished it. No distortion of lower symmetry was looked for, except any that an order of spins or orbitals brings, so the crystal may be unstable against one.", "The hull is built from a list of measured and predicted phases of these elements, in the same method. Most of those were relaxed by a learned potential and then loosely by DFT, which in a few left the potential's cell as it was.", "In our tests the cohesive energies of 22 transition metals missed by 0.4 eV per atom on average, and a compound carries its elements' errors in proportion.", "The states at the Fermi level are averaged over about 0.1 eV.", "A label such as Sc1 counts that element's sites, in the structure's order.", "The formation energy is relative to hcp Sc (ferromagnetic in r²SCAN, unlike the real metal; the moments lower that metal by about 40 meV per Sc atom), ferromagnetic fcc Co (lower in r²SCAN than its usual form) and fcc Al.", "Our list of phases has no other structure of this formula, so none was compared.", "r²SCAN puts the magnetic metals Cr, Fe and Co too low in energy beside many of their compounds, so one that has been made can seem unstable, most of all where that element is among its competing phases. In our tests, the formation energies of CoSb, Co₂P, Zr₂Co, HfCo₂, FeGe, FeSi and Cr₃Si lay about 0.1 to 0.2 eV per atom above measured ones, but those of Pt's alloys with Cr or Fe (CrPt₃, FePt, FePt₃ and Fe₃Pt) lay about as far below.", "r²SCAN can give a metal moments that are too large, or that the real one lacks, and can choose the wrong order."], "caution": "Some of these results are doubtful; see the notes after them.", "values": {"formation_energy_eV_per_atom": -0.117, "energy_above_hull_meV_per_atom": 98, "cohesive_energy_eV_per_atom": 4.23, "band_gap_eV": 0.0, "states_at_fermi_level_per_eV_per_atom": 0.83, "unenhanced_sommerfeld_coefficient_mJ_per_K2_per_mol_of_atoms": 1.96, "density_g_per_cm3": 3.61, "volume_Å3_per_atom": 21.07, "magnetic_order": "antiferromagnetic", "kind_of_order_is_decided_in_this_method": false, "net_moment_μB_per_formula_unit": 0.0, "dimensions_of_bonding": 3, "is_polar": false, "nearest_neighbours_Å": {"Sc–Co": 2.5, "Sc–Al": 3.04}, "neighbours": {"Sc1": "2 Co at 2.50 Å (144° apart), 1 Al at 3.05 Å and 8 Sc (2 at 3.18, 4 at 3.19 and 2 at 3.41 Å)", "Sc2": "2 Co at 2.77 Å, 8 Sc at 2.98 to 3.41 Å and 1 Al at 3.04 Å", "Sc3": "2 Co at 2.70 Å (108° apart), 8 Sc at 3.07 to 3.40 Å and 2 Al at 3.25 and 3.26 Å", "Co": "8 Sc (2 at 2.50, 4 at 2.70 and 2 at 2.77 Å) [square antiprism]", "Al": "12 Sc at 3.04 to 3.26 Å [cuboctahedron]"}, "lowest_mixture_of_other_formulas": [{"formula": "Sc8CoAl3", "space_group": "P6_3mc", "share_of_atoms": 0.364, "formation_energy_eV_per_atom": -0.345, "structure_is_by_analogy": true}, {"formula": "Sc", "share_of_atoms": 0.333}, {"formula": "ScCo", "space_group": "Pm-3m", "share_of_atoms": 0.303, "formation_energy_eV_per_atom": -0.295, "structure_is_from": "the Materials Project"}], "energy_above_that_mixture_meV_per_atom": 98}, "structure": {"cell": {"a": 8.179, "b": 12.222, "c": 4.763, "beta": 103.21}, "sites": [["Sc", "4g", 0, 0.2495, 0], ["Sc", "4i", 0.3811, 0, 0.1954], ["Sc", "8j", 0.1941, 0.131, 0.5748], ["Co", "4h", 0, 0.3121, 0.5], ["Al", "2a", 0, 0, 0]], "relaxed_in": "r²SCAN", "before_relaxation": {"source": "a calculated one from the Alexandria database", "space_group": "C2/m", "cell": {"a": 8.112, "b": 12.211, "c": 4.798, "beta": 103.55}, "sites": [["Sc", "4g", 0, 0.2486, 0], ["Sc", "4i", 0.3816, 0, 0.1936], ["Sc", "8j", 0.1957, 0.1306, 0.5745], ["Co", "4h", 0, 0.3127, 0.5], ["Al", "2a", 0, 0, 0]]}}, "notes_on_the_results": {"notes": ["The magnetic order is undecided, since the lowest states are too close to rank with confidence."]}, "run_times": {"relaxation_and_ground_state": ["The learned potential PET-OMat, first guess at the structure, which DFT may not use (11 atoms): 16 s on 4 vCPUs (AMD EPYC).", "r²SCAN single point, 2 runs (11 atoms): 32 s (224 k-points, light settings) and 47 s (45 k-points, spin-polarised) on 4 vCPUs (Intel Xeon).", "r²SCAN single point, 19 runs (spin-polarised): from 16 s (11 atoms, 250 k-points, light settings) to 3.2 min (22 atoms, 5×5×5 k-mesh, light settings) on 16 vCPUs, summing to 18 min.", "r²SCAN relaxation, 2 runs (spin-polarised): 63 s (11 atoms, 175 k-points, 6 steps) and 2.2 min (22 atoms, 105 k-points, 5 steps) on 16 vCPUs (Intel Xeon).", "r²SCAN single point with band energies (22 atoms, 192 k-points, bands at 146 k-points, spin-polarised): 3.4 min on 16 vCPUs (Intel Xeon).", "Together these used 6.7 vCPU-hours."]}}